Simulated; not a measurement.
{"formula": "CaV2O4", "space_group": "C222_1", "property": "surface energy and band edges", "of": {"face": "(0 0 1)", "terminations": ["O, with V at 0.39 Å beneath it as cut", "CaO, with O at 1.43 Å beneath it as cut"]}, "method": {"name": "r²SCAN+U (U = 1 eV on V) on a slab, with HSE06 for the band edges that are marked so", "program": "dft", "known_error": "Magnets with a gap are untested, and on ten faces of other crystals ionisation energies were on average 0.8 eV too low in r²SCAN and 0.4 eV off in HSE06, and up to 1.7 and 1.1 too low. No slab in those tests had a U."}, "notes": ["The slab was started in the crystal's magnetic order, and no other was tried at the face.", "The band edges are the crystal's own, and leave out the face's states in the gap, which either side may hold.", "The moments are sizes, for each element's outermost atoms, however deep those lie. Each is within a sphere whose radius is about 0.4 of its atom's shortest bond, so a change in that bond at the face changes the value by that alone.", "The cut breaks 20.2 Ca–O (2.36 to 2.73 Å) and 6.7 V–O (1.93 Å) bonds per nm², for the two new faces together.", "The slab's two sides differ, so its energy and stress are their means, and any pair of numbers is in the order of the terminations.", "The slab is bare and stoichiometric. A learned potential (PET-OMat) chose its cut and starting positions, from which r²SCAN+U relaxed it, with its middle held. A reconstruction may have been missed.", "The remaining notes are on the crystal's structure and ground state.", "In our tests on oxides, the gap in r²SCAN with a U missed measured ones by 0.5 eV on average, and was about as often too wide as too narrow.", "r²SCAN+U can choose the wrong magnetic order, or give one to a crystal that really has none.", "With a U, an order of the d orbitals can distort a crystal far more than it really does."], "caution": "Some of these results are doubtful; see the notes after them.", "structure": {"cell": {"a": 3.031, "b": 9.789, "c": 9.98}, "sites": [["Ca", "4b", 0, 0.1142, 0.25], ["V", "8c", 0.0014, 0.3678, 0.0687], ["O", "4a", 0.9737, 0, 0], ["O", "4b", 0, 0.4363, 0.25], ["O", "8c", 0.0108, 0.2686, 0.8929]], "relaxed_in": "r²SCAN+U (U = 1 eV on V)", "starting_structure": "a calculated one from the Open Quantum Materials Database", "slab": {"atoms": 84, "thickness_A": 29.9, "surface_cell": {"a": 5.12, "b": 6.06, "gamma": 72.8}}}, "values": {"mean_surface_energy_J_per_m2": 1.56, "ionisation_energy_eV": [4.48, 2.71], "electron_affinity_eV": [3.09, 1.31], "ionisation_energy_hse06_eV": [5.23, 3.58], "electron_affinity_hse06_eV": [2.34, 0.68], "filled_surface_states_above_valence_top_eV": 0.23, "mean_tensile_surface_stress_averaged_over_directions_N_per_m": -0.3, "outer_atoms_move_out_from_slab_middle_A": [{"O": -0.04}, {"O": -0.06, "Ca": -0.2}], "moment_within_spheres_of_topmost_atoms_μB": [{"V": 1.47}, {"V": 1.4}], "their_moment_within_spheres_in_the_crystal_μB": [{"V": 1.47}, {"V": 1.46}]}, "ground_state": {"method": "r²SCAN+U", "program": "dft", "energy_above_hull_meV_per_atom": 9, "magnetic_order": "antiferromagnetic"}, "notes_on_the_results": {"notes": ["In HSE06 the crystal and the slab may have their open shells in different states, so its band edges are less sure.", "In the slab's middle, the orbitals that have a U started from the crystal's own filling. Near its faces they went on from a thinner slab's, which had started from that too. The free atoms were slightly shaken. Some or all of the outer V ions ended in another filling than the crystal's. The outer ions' other fillings weren't searched, and one may lie lower.", "Another cut of this face gives 1.55 J/m², as the mean of its two sides.", "The remaining notes are on the crystal's structure and ground state.", "The crystal's relaxation began in space group Cmcm with 14 atoms in the primitive cell, and didn't keep that symmetry.", "The crystal lies 9 meV per atom above another structure of this formula, one from the Materials Project in space group P2_1/c."]}, "run_times": {"this_property": ["The learned potential PET-OMat, first guess at the structure, which DFT may not use (28 atoms): 8 s on 4 vCPUs (Intel Xeon).", "The learned potential PET-OMat, screening and relaxations of candidate slabs, 4 runs: from 56 s (at most 96 atoms, 1 face) to 4.7 min (at most 200 atoms, 6 faces) on 16 vCPUs, summing to 11 min.", "r²SCAN+U relaxation in a fixed cell, 13 runs (spin-polarised): from 35 s (28 atoms, 60 k-points, 6 steps) to 7.0 min (84 atoms, 6 k-points, cell with vacuum, 11 steps) on 16 vCPUs, summing to 41 min.", "r²SCAN+U single point, 19 runs (spin-polarised): from 13 s (28 atoms, 54 k-points) to 4.8 min (84 atoms, 16 k-points, cell with vacuum) on 16 vCPUs, summing to 37 min.", "r²SCAN+U single point with band energies, 4 runs (spin-polarised, cell with vacuum): from 5.1 min (84 atoms, 16 k-points, bands at 29 k-points) to 7.7 min (140 atoms, 9 k-points, bands at 17 k-points) on 16 vCPUs (AMD EPYC), summing to 24 min.", "r²SCAN+U single point with band energies (28 atoms, 24 k-points, bands at 1 k-point, spin-polarised): 34 s on 4 vCPUs (Intel Xeon).", "HSE06 single point with band energies (28 atoms, 24 k-points, bands at 2 k-points, spin-polarised): 2.0 min on 16 vCPUs (Intel Xeon).", "HSE06 single point, with its SCF unconverged (84 atoms, 4 k-points, spin-polarised, cell with vacuum): 9.6 min on 32 vCPUs (AMD EPYC).", "HSE06 single point, with its SCF unconverged (56 atoms, 12 k-points, spin-polarised, cell with vacuum): 15 min on 16 vCPUs (AMD EPYC).", "HSE06 single point (84 atoms, 4 k-points, spin-polarised, cell with vacuum): 2.9 h on 32 vCPUs (AMD EPYC).", "HSE06 single point (56 atoms, 6 k-points, spin-polarised, cell with vacuum): 1.7 h on 16 vCPUs (AMD EPYC).", "HSE06 single point, unfinished, 2 runs (56 atoms, spin-polarised, cell with vacuum): 13 h (12 k-points) and 20 h (8 k-points) on 16 vCPUs (AMD EPYC).", "Together these used 678 vCPU-hours.", "These runs were for 4 cuts of its faces together."]}}